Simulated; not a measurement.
{"formula": "Sc6Fe2Bi", "space_group": "Immm", "property": "orbital make-up of the electronic states", "method": {"name": "r²SCAN, with Löwdin's projections of the states", "program": "our DFT code", "known_error": "In our tests on 61 crystals, our DFT code and VASP agreed within 0.05 eV on a centre and 1 point on a share nine times in ten, but another choice of orbitals often changes a share by 10 to 60% of itself, and typically moves a centre by 0.1 eV, or by 0.3 for an early metal's d and 0.7 for a metal's p."}, "notes": ["Our DFT code projects the states on free atoms' orbitals, made orthogonal by Löwdin's method, and our own script averages over energy, so counts and shares are approximate.", "A shell's centre is the mean energy of the middle 80% of its filled states, over all its element's atoms, and its marks are the means around their 10% and 90% points. Its count includes its share of the bonds, so a formally empty shell has one too.", "Energies are from the Fermi level, and states are counted down to −12 eV, or −17 for Sc 3d, Bi 6s and Bi 6p. A shell may have gaps between its marks, so its centre is a mean and needn't be a level. Weight in a distant band can pull a mark far out, and the centre too.", "Densities of states are of both spins, and are converged to about 5%, except beside narrow peaks and in dips. Those at the Fermi level are averaged over about 0.1 eV, so beside a steep edge they take in its tail.", "The rest of the states lies in shells that aren't named, such as most elements' outer s, or in no orbital, as between the atoms. Most metals' empty p shells aren't projected on, so their neighbours' counts and shares take in part of that weight.", "The d shell of Sc is wide enough to take in part of the neighbours' states, so its weight in the filled states and at the Fermi level can be too high.", "These states are calculated without spin–orbit coupling, which would split Bi 6p.", "The remaining notes are on the crystal's structure and ground state.", "r²SCAN puts the magnetic metals Cr, Fe and Co too low in energy beside many of their compounds, so one that has been made can seem unstable, most of all where that element is among its competing phases.", "r²SCAN can give a metal moments that are too large, or that the real one lacks, and can choose the wrong order."], "caution": "The crystal's structure or ground state is in some doubt; see the notes after the results.", "structure": {"cell": {"a": 8.98, "b": 9.089, "c": 9.448}, "sites": [["Sc", "8l", 0, 0.2008, 0.1876], ["Sc", "8m", 0.2768, 0, 0.2377], ["Sc", "8n", 0.3126, 0.2837, 0], ["Fe", "4e", 0.1211, 0, 0], ["Fe", "4i", 0, 0, 0.3864], ["Bi", "2b", 0, 0.5, 0.5], ["Bi", "2d", 0.5, 0, 0.5]], "relaxed_in": "r²SCAN", "starting_structure": "a calculated one from the Alexandria database"}, "values": {"filled_shells": {"Sc 3d": {"electrons_per_atom": 1.9, "centre_eV": -1.43, "lower_mark_eV": -3.5, "upper_mark_eV": -0.3}, "Fe 3d": {"electrons_per_atom": 6.9, "centre_eV": -2.25, "lower_mark_eV": -3.6, "upper_mark_eV": -0.9}, "Bi 6s": {"electrons_per_atom": 1.7, "centre_eV": -11.81, "lower_mark_eV": -12.0, "upper_mark_eV": -9.8}, "Bi 6p": {"electrons_per_atom": 4.0, "centre_eV": -3.49, "lower_mark_eV": -4.8, "upper_mark_eV": -1.8}}, "states_at_the_fermi_level_per_eV_per_atom": 0.63, "mean_states_per_eV_per_atom_in_ranges_from_the_fermi_level": {"−1.5 to 0 eV": 0.92, "−0.3 to 0 eV": 0.72, "0 to 0.3 eV": 0.71, "0 to 1.5 eV": 1.37}, "shares_at_the_fermi_level_percent": {"Sc 3d": 64, "Fe 3d": 19, "Bi 6p": 1, "the rest": 16}, "states_at_the_fermi_level_per_eV_per_atom_of_its_element": {"Sc 3d": 0.6, "Fe 3d": 0.54, "Bi 6s": 0.01, "Bi 6p": 0.063}}, "ground_state": {"method": "r²SCAN", "program": "our DFT code", "energy_above_hull_meV_per_atom": 73, "magnetic_order": "ferromagnetic", "kind_of_order_is_decided_in_this_method": false}, "notes_on_the_results": {"notes": ["Within 1.5 eV of the Fermi level the density of states, per eV and atom and averaged over about 0.1 eV, is highest (1.75) at +1.00 eV. Within 1.5 eV of the Fermi level it is lowest (0.61) at +0.05 eV.", "The remaining notes are on the crystal's structure and ground state.", "The magnetic order is undecided, since the lowest states are too close to rank with confidence."]}, "run_times": {"this_property": ["Our DFT code, r²SCAN single point with density of states (18 atoms, 6×6×6 k-mesh, 11×11×11 k-mesh for the density of states, spin-polarised): 2.5 min on 16 vCPUs (AMD EPYC)."]}}